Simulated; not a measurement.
{"formula": "SrAl2O4", "space_group": "P6_3", "property": "Seebeck coefficient against doping and temperature", "of": {"carriers": "holes"}, "method": {"name": "Boltzmann equation at a constant relaxation time, on HSE06's bands with spin–orbit coupling, as our own script fitted them to its levels and r²SCAN's", "program": "The DFT code and BoltzTraP2 26.3.1", "known_error": "In our only tests with gaps over 1 eV in r²SCAN, on three oxides and TiCoSb, whose gaps reach 2.2 eV, it fell short of all 14 measured coefficients, typically by a third. Our checks add no k-points between the lines that a note describes, so a value can occasionally be off by several times what they show, above all where many bands cross near an edge, as in a supercell."}, "notes": ["Each mass is that of one parabolic band with as many holes and the same conductivity or Seebeck coefficient.", "The values without an axis are for grains of all orientations side by side.", "While one sign of carrier conducts, the coefficient depends on how the relaxation time changes with energy, and not on its length. The second set of values has scattering in proportion to the density of states, which in doped crystals missed measurements by more, nearly always falling short, and sometimes had the wrong sign.", "Doping only moves the Fermi level in the static crystal's bands, which is crude at 10²¹ per cm³. Phonon drag and polarons are left out, and whether the crystal can be so doped or so heated isn't calculated.", "The remaining notes are on the crystal's structure and ground state.", "A real form can lie above another if it is made at high pressure or temperature. DFT can also misrank two forms, as r²SCAN puts rutile above anatase, and hcp Co above bcc.", "The gap in r²SCAN is typically 20 to 30% too narrow, by our tests."], "caution": "Some of these results are doubtful; see the notes after them.", "structure": {"cell": {"a": 8.905, "c": 8.401}, "sites": [["Sr", "2a", 0, 0, 0], ["Sr", "2b", "1/3", "2/3", 0.0163], ["Sr", "2b", "1/3", "2/3", 0.478], ["Al", "6c", 0.016, 0.3391, 0.3122], ["Al", "6c", 0.0201, 0.3364, 0.7045], ["O", "6c", 0.0935, 0.5514, 0.2397], ["O", "6c", 0.0948, 0.3677, 0.5079], ["O", "6c", 0.1113, 0.231, 0.2202], ["O", "6c", 0.2081, 0.418, 0.8214]], "relaxed_in": "r²SCAN", "starting_structure": "a calculated one from the Materials Project"}, "values": {"net_doping_per_cm3": [1e+18, 1e+19, 1e+20, 1e+21], "seebeck_coefficient_microvolt_per_K": {"300 K": [652, 454, 259, 86], "600 K": [748, 550, 353, 164], "900 K": [807, 609, 411, 218]}, "seebeck_coefficient_with_scattering_by_density_of_states_microvolt_per_K": {"300 K": [595, 397, 202, 21], "600 K": [690, 492, 294, 101], "900 K": [750, 552, 354, 159]}, "seebeck_coefficient_by_axis_microvolt_per_K": {"a": {"300 K": [643, 445, 249, 64], "600 K": [727, 529, 331, 138], "900 K": [782, 584, 386, 191]}, "c": {"300 K": [656, 458, 264, 95], "600 K": [757, 559, 362, 174], "900 K": [816, 618, 420, 228]}}, "conductivity_over_relaxation_time_1e18_per_ohm_m_s": {"300 K": [0.0064, 0.064, 0.61, 4.0], "600 K": [0.0029, 0.029, 0.28, 2.2], "900 K": [0.0017, 0.017, 0.17, 1.5]}, "conductivity_over_relaxation_time_by_axis_1e18_per_ohm_m_s": {"a": {"300 K": [0.0032, 0.032, 0.31, 1.8], "600 K": [0.0013, 0.013, 0.12, 0.93], "900 K": [0.00068, 0.0068, 0.067, 0.56]}, "c": {"300 K": [0.013, 0.13, 1.2, 8.3], "600 K": [0.006, 0.06, 0.59, 4.8], "900 K": [0.0037, 0.037, 0.37, 3.3]}}, "fermi_level_below_the_valence_band_top_eV": {"300 K": [-0.14, -0.08, -0.02, 0.06], "600 K": [-0.36, -0.24, -0.12, 0.01], "900 K": [-0.6, -0.42, -0.24, -0.05]}, "conductivity_mass_in_electron_masses": {"300 K": [4.4, 4.4, 4.6, 7.1], "600 K": [9.8, 9.8, 10, 13], "900 K": [17, 17, 17, 19]}, "seebeck_mass_in_electron_masses": {"300 K": [3.4, 3.4, 3.4, 3.0], "600 K": [3.6, 3.6, 3.6, 3.5], "900 K": [3.8, 3.8, 3.8, 3.7]}, "highest_power_factor_over_relaxation_time_1e10_W_per_m_K2_s": {"300 K": 4.8, "600 K": 6.1, "900 K": 7.0}, "doping_at_that_power_factor_per_cm3": {"300 K": 3e+20, "600 K": 7e+20, "900 K": 1e+21}, "seebeck_coefficient_at_that_power_factor_microvolt_per_K": {"300 K": 179, "600 K": 191, "900 K": 218}, "gap_of_these_bands_eV": 5.83}, "ground_state": {"method": "r²SCAN", "program": "dft", "energy_above_hull_meV_per_atom": 7, "magnetic_order": "none"}, "notes_on_the_results": {"notes": ["The bands are r²SCAN's, corrected by a fit to HSE06's own levels at 33 k-points. Near the edges the fit misses a point that is left out of it by about 1 meV, on average.", "The bands have a gap of 5.83 eV, against a gap of 4.80 eV in r²SCAN with spin–orbit coupling.", "Within 0.3 eV of their top, the valence bands have maxima at Γ (one valley), at K (one valley, with one spin, 0.10 eV lower), at K (2 valleys, 0.14 eV lower), at H (2 valleys, 0.20 eV lower) and further off at other points. Valleys with a barrier of under 15 meV between them count as one. Where the coupling parts the spins, a valley that is named for a point may lie beside it. Where two bands cross, the interpolation can make the crossing look like a valley.", "The sums count the calculated bands' states within 1.2 eV of the band edges, with BoltzTraP2's limit on the Fermi function's argument (fd._FD_XMAX) set to 60. For the second set, our script finds the mean squared velocity at each energy in bins of 0.005 meV, on up to eight randomly shifted k-meshes.", "BoltzTraP2 interpolated the bands from 110 k-points that symmetry leaves distinct, and misses further points near the edges by about 2 meV. The crystal's lattice planes lie up to 8.4 Å apart, so each k-point near a band edge was put on a line of 20 across the zone, at right angles to those planes. As a check, the sums were repeated with lines of half as many, and with a Fourier series that is smoother from one line to the next, each time with other random shifts. That changes the given tables of Seebeck coefficients and conductivities by 3% or less, with a coefficient's size taken as at least 86 μV/K and at most 500.", "The highest power factor is sought among the dopings of 10¹⁷ to 10²¹ per cm³ that give the coefficient the carriers' own sign, and leave the Fermi level within 0.5 eV of the gap. At 900 K it is still rising at one of those limits.", "The remaining notes are on the crystal's structure and ground state.", "The crystal lies 7 meV per atom above another structure of this formula, a measured one (COD 2002284) in space group P2_1."]}, "run_times": {"this_property": ["r²SCAN+SOC single point with band energies, 6 runs (42 atoms, 3×3×3 k-mesh): from 36 s (bands at 4 k-points) to 3.1 min (bands at 43 k-points) on 16 vCPUs, summing to 10 min.", "Gaussian-process model of a hybrid's correction to the bands, 3 runs: 1 to 2 s each on 4 vCPUs (AMD EPYC), summing to 5 s.", "HSE06+SOC single point with band energies, 5 runs (42 atoms, 2×2×2 k-mesh, light settings): from 3.5 min to 4.6 min (both of those: bands at 6 k-points) on 32 vCPUs (AMD EPYC), summing to 21 min.", "BoltzTraP2, band interpolation and Boltzmann transport, 3 runs (42 atoms): from 35 s (56 bands, 60 irreducible k-points) to 41 s (58 bands, 110 irreducible k-points) on 4 vCPUs (AMD EPYC), summing to 1.9 min.", "BoltzTraP2, band interpolation and search for valleys (42 atoms, 58 bands, 30 irreducible k-points): 2 s on 4 vCPUs (AMD EPYC).", "Together these used 14 vCPU-hours."]}}